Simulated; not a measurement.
{"property": "adsorption energy", "adsorbate": "Hf(NEt2)4", "adsorbate_name": "tetrakis(diethylamido)hafnium", "adsorbate_formula": "C16H40HfN4", "surface": "TiN(111), with a full layer of NH in the places of the next N", "series": ["Adsorption of compounds of Hf on TiN(111), with a full layer of NH in the places of the next N, changing the ligands", "Adsorption of Hf(NEt2)4 on TiN(111), changing how the surface is ended"], "definition": "The energy of the slab with one adsorbate, less those of the relaxed clean slab and the free adsorbate, so that a negative one means binding. It has no zero-point, thermal or spin–orbit term.", "method": "Plane-wave PAW DFT, with a dipole correction and Gaussian smearing of 0.2 eV, extrapolated to none. r²SCAN+rVV10 relaxed the slabs at a cutoff of 570 eV with a shifted 2×2 mesh, and their energies are single points with a shifted 3×3 mesh. rev-vdW-DF2 and vdW-DF2 each relaxed the lowest structure and its references again, with no search of its own (so a looser form may be lower in it) and with the slab scaled to its own lattice, at 510 eV (570 for vdW-DF2). The free adsorbate is in a box, at Γ with 0.01 eV of smearing, relaxed from a conformer that the learned potential OrbMol chose. The DFT code's cutoffs are the middle of a smooth edge, and its single points have its search for lower electronic states. The slab's runs have no spin.", "slab": "The slab was cut from the bulk crystal, with 7 atomic layers, of which 4 are Ti. The lowest 3 are held at the bulk's places. A held layer of O covers its back. Its pattern was then repeated in a wider cell. Its cell has 76 Ti, 76 N, 19 H and 19 O, and one adsorbate on one side, which is 0.68 per nm².", "search": "The learned potential PET-MAD with D3 and another learned potential proposed poses from 240 starts and 48 further moves. DFT took a few steps in 10 trials, and went on to relax 4. The search was for the whole molecule, and didn't look for its reactions, whose products may lie much lower. Starts were put in contact, so a barrier may lie between the gas and a structure here.", "known_errors": "This sort of face wasn't checked against measurements. On others r²SCAN+rVV10 mostly bound small adsorbates too strongly, with mean errors of 23% for atoms, radicals and CO on bare metals, 31% for other molecules there and 41% on bare conducting compounds. Against the RPA on its own structures, on Cu, Ru, Mo and TiN, r²SCAN+rVV10 bound molecules more strongly by 0.42 eV on average (44%, in 38 cases), and atoms and radicals by 0.45 eV (12%, in 17). rev-vdW-DF2 did so by 21% and 13%. In 70 random cases, two searches that were at least as thorough as this one differed by over 0.05 eV in five (by up to 1.2 eV, or about 50%), and in a sixth only one of them found a minimum with the molecule whole. So a lower structure is missed in a few per cent or more. In 25 cases, 1.3 to 2 times the area moved the energy by 0.02 eV on average (1%), and 0.19 at most. On ten metallic faces two more held layers moved CO's and O's energies by 0.06 eV on average (2%), and by 0.13 at most.", "notes": ["The full, ordered layer is an idealised ending."], "adsorption_energy_eV": {"r²SCAN+rVV10": -1.09, "rev-vdW-DF2": -0.88, "vdW-DF2": -0.89}, "agreement": "The 3 functionals agree on the sign. They span 0.21 eV, or 19% of r²SCAN+rVV10's value.", "log10_of_the_desorption_rate_per_s": {"about": "Only an estimate, which takes the binding energy for the barrier. Its prefactor of 1e16 per second is assumed, and could be off by two or three powers of ten. Each 0.1 eV of error in the energy is about another, and r²SCAN+rVV10 mostly binds too strongly, so the true rate is probably higher, and may lie outside the range. A reaction may come first.", "150 °C": {"r²SCAN+rVV10": 3, "range_over_the_functionals": [3, 6]}, "300 °C": {"r²SCAN+rVV10": 6, "range_over_the_functionals": [6, 8]}}, "in_r²SCAN+rVV10": {"geometry": {"about": "A bond here is a distance within 0.4 Å of the sum of two covalent radii, or 0.3 Å with H.", "binding": "No atom of it is within bonding distance of the surface, and it has no ordinary hydrogen bond.", "pair_that_comes_nearest_to_a_bond_ang": {"adsorbate H to surface H": 1.98}, "height_of_its_lowest_C_over_the_outermost_N_ang": 3.09, "its_most_changed_bonds_free_and_adsorbed_ang": {"C–C": [[1.528, 1.515], [1.527, 1.529], [1.522, 1.52], [1.527, 1.528]], "Hf–N": [[2.036, 2.048], [2.041, 2.051], [2.04, 2.05], [2.051, 2.046]]}, "largest_move_in_the_slab_but_for_H_ang": {"Ti": 0.01}, "shortest_distance_to_its_periodic_images_ang": 4.27}, "parts_of_the_energy_eV": {"straining_the_slab": 0.02, "straining_the_adsorbate": 0.09, "between_its_periodic_images_without_the_slab": -0.03, "joining_the_two_in_those_shapes": -1.17}, "rVV10's_term_within_the_whole_eV": -0.95, "bader_charges_e": {"net_on_the_adsorbate's_atoms": 0.0}, "dipole_of_the_free_adsorbate_debye": 0.57, "work_function_clean_and_covered_eV": [2.49, 2.55], "structure": {"about": "In Å, from the slab's nearest atom, with z along the outward normal.", "cell_ang": [[13.02, 0.0, 0.0], [-6.51, 11.276, 0.0], [0.0, 0.0, 34.0]], "adsorbate": ["Hf 0.56 3.66 3.70", "C -2.49 2.20 2.37", "C -1.29 1.29 2.35", "N -0.07 1.99 2.70", "C 1.13 1.17 2.54", "C 1.17 -0.12 3.36", "H -2.59 2.70 3.33", "H -2.40 2.97 1.59", "H -3.41 1.64 2.18", "H -1.47 0.45 3.05", "H -1.19 0.83 1.35", "H 1.30 0.93 1.48", "H 2.01 1.78 2.84", "H 1.00 0.10 4.42", "H 0.41 -0.83 3.03", "H 2.14 -0.60 3.26", "C 4.49 3.39 2.86", "C 3.32 4.00 2.09", "N 2.26 4.51 2.94", "C 2.55 5.86 3.44", "C 2.32 6.96 2.42", "H 5.28 3.05 2.18", "H 4.16 2.52 3.45", "H 4.93 4.10 3.56", "H 3.70 4.79 1.43", "H 2.91 3.25 1.41", "H 3.58 5.91 3.81", "H 1.91 6.06 4.32", "H 1.26 6.98 2.12", "H 2.91 6.80 1.51", "H 2.58 7.94 2.82", "C -2.83 5.68 2.49", "C -1.31 5.54 2.58", "N -0.80 5.18 3.90", "C -1.13 6.18 4.90", "C -0.48 5.92 6.25", "H -3.34 4.82 2.92", "H -3.18 6.58 3.00", "H -3.13 5.77 1.44", "H -0.86 6.49 2.24", "H -0.98 4.78 1.85", "H -2.22 6.24 5.05", "H -0.82 7.18 4.54", "H 0.60 5.91 6.19", "H -0.77 6.71 6.96", "H -0.80 4.96 6.67", "C -1.13 2.03 5.98", "C 0.28 2.29 6.50", "N 1.09 3.08 5.59", "C 2.35 3.48 6.21", "C 3.30 2.33 6.52", "H -1.64 2.96 5.74", "H -1.72 1.49 6.73", "H -1.10 1.42 5.07", "H 0.21 2.81 7.47", "H 0.75 1.32 6.72", "H 2.14 4.03 7.14", "H 2.86 4.18 5.54", "H 4.26 2.71 6.88", "H 3.49 1.74 5.62", "H 2.90 1.66 7.28"], "nearest_atoms_of_the_slab": ["H 0.00 0.00 0.00", "H 2.38 1.83 0.01", "H -3.47 7.26 0.01", "H -3.15 4.20 0.01", "H -2.81 1.24 0.00", "H 4.80 3.61 0.00", "H 4.49 6.62 0.01", "H 1.66 7.80 0.01", "H 1.96 4.82 0.02", "H -0.69 6.03 0.01", "H -0.33 3.00 0.02", "N -0.03 0.06 -1.01", "N -3.46 7.19 -1.00", "N 2.37 1.85 -1.01", "N -2.78 1.25 -1.01", "N -3.12 4.22 -1.00", "H 2.71 -1.13 0.01", "N 4.77 3.62 -1.01", "N 4.42 6.60 -1.00", "N 2.02 4.82 -1.00", "N 1.68 7.79 -1.01", "H -5.85 5.40 0.01", "N -0.72 6.00 -1.00", "H -5.51 2.44 0.01", "H -2.43 -1.72 0.02", "H 5.11 0.66 0.01", "N -0.38 3.03 -0.99", "H -1.06 8.96 0.01"]}}, "as_the_other_functionals_relaxed_it": {"rev-vdW-DF2": {"lattice_longer_by_percent": 0.1, "distance_from_its_H_to_H_ang": 2.04}, "vdW-DF2": {"lattice_longer_by_percent": 2.5, "distance_from_its_H_to_H_ang": 2.11}}, "orbital_levels_from_the_vacuum_eV": {"about": "An empty level within 1.2 eV of the vacuum is left out.", "r²SCAN+rVV10": {"free_adsorbate": {"highest_filled": -4.54}}}, "runs_below": "They are those on the slab with its adsorbate, and any that ran out of memory. The references' had like inputs, and are left out with their warnings. The first steps were stopped after six on purpose, which the DFT code can call a failure.", "run_times": ["relaxations with a learned potential, and not DFT (251 atoms): 62 s on one shared H100.", "search for poses with the learned potential PET-MAD-S 1.6.0 and D3 (251 atoms): 6,303 s on 16 vCPUs (AMD EPYC).", "run in the DFT code that needed more memory, 9 runs: 37 to 710 s each on 8 vCPUs (AMD EPYC, Intel Xeon).", "r²SCAN+rVV10 first steps from several poses in the DFT code, 3 runs (251 atoms): 2,689 to 5,918 s each on 16 vCPUs (Intel Xeon).", "r²SCAN+rVV10 relaxation, 4 runs (251 atoms): 546 to 1,022 s each on 16 vCPUs (AMD EPYC, Intel Xeon).", "r²SCAN+rVV10 single point, 4 runs (251 atoms): 327 to 720 s each on 32 vCPUs (AMD EPYC, Intel Xeon).", "rev-vdW-DF2 relaxation (251 atoms): 559 s on 16 vCPUs (Intel Xeon).", "rev-vdW-DF2 single point (251 atoms): 124 s on 32 vCPUs (AMD EPYC).", "vdW-DF2 relaxation (251 atoms): 621 s on 16 vCPUs (AMD EPYC).", "vdW-DF2 single point (251 atoms): 248 s on 32 vCPUs (AMD EPYC)."]}